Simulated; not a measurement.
{"material": "Ru(0001) on PbO(001) (litharge structure)", "family": "metal films on oxides and halides", "design": {"metal": "Ru(0001)", "substrate": "PbO(001)"}, "interface": "Ru(0001) on PbO(001) (litharge structure)", "metal_structure": "hcp", "model": "A clean film on a clean face, at 0 K. It is strained to a common cell with at least six of its atoms to a layer, and never to a smaller one or a multiple of that, even where the two lattices match, so it usually meets the face at many different sites. The work of adhesion is the work to part them, or twice the metal's surface energy if that is less. The contact angle follows from it by the Young–Dupré equation.", "method": "r²SCAN+rVV10 with PAW at 450 eV, in the DFT code. The learned potential PET-MAD searched for the face's reconstruction and the film's placing, and DFT relaxed the lowest that it found, with the ceramic's lower half held and the film's outer layers rigid. There is no dipole correction. Each material's crystal and surface energy, and an insulator's band edges, were calculated once beforehand, and aren't among this design's timed runs.", "check_against_measurements": {"summary": "The work of adhesion was compared with published wetting, mostly read at second hand (Harding 1970, Ogino 1973, Li 1992, Gladkikh 2015, and others). Nearly all is of liquid drops, whose works were divided by 0.78, the median ratio of the liquids' measured tensions to the calculated surface energies. On 46 pairs, changes were 0.73 J/m² off, against 0.84 for predicting none, but changes of substrate alone were no better than predicting none, and Fe, Co and Ni on silica came out about 1 J/m² too low. So the least change is supported only for a change of metal. A single contact angle, fitted to all pairs, does better, at 0.60. Pairs that reacted in the laboratory were left out, though some are allowed here, such as Ti on MgO. The angle was not scored, and the height and the barrier are unchecked. Three pairs that were found later, on Y₂O₃ and BaTiO₃, were missed by 0.4 to 0.6 J/m², and leave those figures nearly as they are. Only 16 of the listed crystals were compared, so the rest are unchecked, as are films of Sb, Bi and compounds.", "properties": {"work of adhesion": {"bar": "missed, with an error in a change of 0.73 J/m² where at most 0.45 was allowed, and 73% of signs right where 80% were needed", "least_change_taken_as_resolved": "0.8 J/m²"}}, "failed": {"a work of adhesion's change between two substrates": "an error in a change of 0.68 J/m², against a bar of 0.45 and 0.60 for predicting no change"}}, "warnings": ["A barrier below about 1 eV may be no barrier at all, since r²SCAN's Fermi level stops near its own conduction edge, which lies up to 0.8 eV below HSE06's.", "There is no spin–orbit coupling, which weakens the bonds of metallic bismuth, and lowers the conduction edge of a compound of lead or bismuth."], "work_of_adhesion_J_per_m2": 1.15, "work_to_part_J_per_m2": 1.15, "work_to_part_before_sides_relax_J_per_m2": 1.18, "work_to_part_by_PET_MAD_J_per_m2": 0.71, "contact_angle_degrees": 130, "metal_surface_energy_J_per_m2": 3.24, "ceramic_surface_energy_mean_of_both_faces_J_per_m2": 0.19, "first_layer_above_highest_ceramic_atom_angstrom": 2.59, "first_layer_to_nearest_ceramic_atom": {"Ru–Pb": {"least_angstrom": 2.68, "mean_angstrom": 3.08}, "Ru–O": {"least_angstrom": 3.75, "mean_angstrom": 3.98}}, "in_the_top_angstrom_of_a_cell_of_the_bare_face": "1 Pb", "area_angstrom2": 95.0, "film_principal_strains": [0.0226, -0.016], "angle_as_laid_between_film_shortest_in_plane_bond_and_face_shortest_repeat_degrees": 0.0, "k_mesh": [4, 2, 1], "electron_barrier_with_HSE06_edges_eV": 0.68, "ceramic_HSE06_gap_on_its_mesh_eV": 1.89, "barrier_range_over_the_middle_atoms_eV": 0.21, "barrier_definition": "The bulk's HSE06 conduction edge, lined up on the electrostatic potential at the slab's middle atoms, less the slab's r²SCAN+rVV10 Fermi level. The range is the span of those atoms' line-ups. That span is between single sites of a thin, relaxed slab, and isn't the mean's error. In 173 test designs the innermost atoms alone moved the mean by at most about 0.25 eV.", "bulk_HSE06_and_r2SCAN_edges_seconds_on_16_CPUs": 52, "crystals": ["PbO is indexed in P4/nmm, with a = 3.979 Å, c = 5.008 Å, as DFT relaxed it. It started from the Crystallography Open Database's entry 9012701, which PET-MAD relaxed first."], "structure_relaxed_by_PET_MAD": {"cell_angstrom": [[-7.958, 0.0, 0.0], [-3.979, -11.937, 0.0], [0.0, 0.0, 27.757]], "elements": ["Pb", "Pb", "Pb", "Pb", "Pb", "Pb", "O", "O", "O", "O", "O", "O", "O", "O", "O", "O", "O", "O", "Pb", "Pb", "Pb", "Pb", "Pb", "Pb", "Pb", "Pb", "Pb", "Pb", "Pb", "Pb", "O", "O", "O", "O", "O", "O", "O", "O", "O", "O", "O", "O", "Pb", "Pb", "Pb", "Pb", "Pb", "Pb", "Ru", "Ru", "Ru", "Ru", "Ru", "Ru", "Ru", "Ru", "Ru", "Ru", "Ru", "Ru", "Ru", "Ru", "Ru", "Ru", "Ru", "Ru", "Ru", "Ru", "Ru", "Ru", "Ru", "Ru", "Ru", "Ru", "Ru", "Ru", "Ru", "Ru", "Ru", "Ru", "Ru", "Ru", "Ru", "Ru", "Ru", "Ru", "Ru", "Ru", "Ru", "Ru", "Ru", "Ru", "Ru", "Ru", "Ru", "Ru", "Ru", "Ru", "Ru", "Ru", "Ru", "Ru", "Ru", "Ru", "Ru", "Ru", "Ru", "Ru"], "positions_angstrom": [[-7.959, -5.967, 5.5], [-7.959, -1.988, 5.5], [-3.98, -5.967, 5.5], [-3.98, -1.988, 5.5], [-7.959, -9.946, 5.5], [-3.98, -9.946, 5.5], [-7.96, -7.955, 6.695], [-7.96, -3.976, 6.695], [-3.981, -7.955, 6.695], [-3.981, -3.976, 6.695], [-7.96, -11.934, 6.695], [-3.981, -11.934, 6.695], [-5.97, -5.967, 6.697], [-5.97, -1.988, 6.697], [-1.992, -5.967, 6.697], [-1.992, -1.988, 6.697], [-5.97, -9.946, 6.697], [-9.949, -9.946, 6.697], [-5.968, -7.958, 7.889], [-5.968, -3.979, 7.889], [-9.947, -7.958, 7.889], [-1.99, -3.979, 7.889], [-1.99, 0.0, 7.889], [-5.968, 0.0, 7.889], [-7.932, -5.983, 10.917], [-7.932, -1.988, 10.92], [-3.956, -5.985, 10.86], [-3.956, -1.981, 10.866], [-7.934, -9.936, 10.854], [-3.955, -9.963, 10.851], [-7.933, -7.97, 12.112], [-7.932, -3.985, 12.123], [-3.955, -7.974, 12.026], [-3.956, -3.984, 12.014], [-7.935, -11.925, 12.028], [-3.954, -11.932, 12.104], [-5.935, -5.99, 12.085], [-5.937, -1.98, 12.094], [-1.976, -5.992, 12.084], [-1.975, -1.978, 12.092], [-5.945, -9.947, 12.026], [-9.926, -9.95, 12.027], [-5.92, -7.988, 13.259], [-5.912, -3.988, 13.259], [-9.945, -7.988, 13.256], [-1.994, -3.987, 13.255], [-1.985, 0.025, 13.254], [-5.925, 0.024, 13.257], [-14.498, -1.637, 15.91], [-9.175, -1.638, 15.911], [-7.859, -4.005, 15.912], [-11.837, -1.64, 15.908], [-10.51, -4.02, 15.9], [-9.175, -6.408, 15.909], [-13.167, -4.018, 15.897], [-11.837, -6.397, 15.906], [-10.507, -8.788, 15.887], [-14.499, -6.409, 15.907], [-13.168, -8.789, 15.887], [-11.838, -11.176, 15.907], [-15.816, -8.788, 15.908], [-14.489, -11.193, 15.887], [-17.146, -11.191, 15.887], [-7.858, -0.809, 17.978], [-10.514, -0.813, 17.975], [-9.183, -3.199, 17.972], [-13.158, -0.812, 17.975], [-11.836, -3.2, 17.968], [-10.514, -5.589, 17.975], [-14.489, -3.198, 17.97], [-13.158, -5.588, 17.974], [-11.836, -7.976, 17.965], [-15.815, -5.582, 17.974], [-14.489, -7.977, 17.971], [-13.161, -10.359, 17.96], [-9.184, -7.977, 17.972], [-15.816, -10.361, 17.958], [-10.511, -10.359, 17.96], [-14.488, -1.62, 20.13], [-9.183, -1.62, 20.13], [-7.857, -4.007, 20.13], [-11.836, -1.62, 20.13], [-10.51, -4.007, 20.13], [-9.183, -6.395, 20.13], [-13.162, -4.007, 20.13], [-11.836, -6.395, 20.13], [-10.51, -8.782, 20.13], [-14.488, -6.395, 20.13], [-13.162, -8.782, 20.13], [-11.836, -11.169, 20.13], [-15.815, -8.782, 20.13], [-14.488, -11.169, 20.13], [-17.141, -11.169, 20.13], [-7.857, -0.824, 22.258], [-10.51, -0.824, 22.258], [-9.183, -3.212, 22.258], [-13.162, -0.824, 22.258], [-11.836, -3.212, 22.258], [-10.51, -5.599, 22.258], [-14.488, -3.212, 22.258], [-13.162, -5.599, 22.258], [-11.836, -7.986, 22.258], [-15.815, -5.599, 22.258], [-14.488, -7.986, 22.258], [-13.162, -10.374, 22.258], [-9.183, -7.986, 22.258], [-15.815, -10.374, 22.258], [-10.51, -10.374, 22.258]]}, "structure_relaxed_by_DFT": {"cell_angstrom": [[-7.958, 0.0, 0.0], [-3.979, -11.937, 0.0], [0.0, 0.0, 27.757]], "elements": ["Pb", "Pb", "Pb", "Pb", "Pb", "Pb", "O", "O", "O", "O", "O", "O", "O", "O", "O", "O", "O", "O", "Pb", "Pb", "Pb", "Pb", "Pb", "Pb", "Pb", "Pb", "Pb", "Pb", "Pb", "Pb", "O", "O", "O", "O", "O", "O", "O", "O", "O", "O", "O", "O", "Pb", "Pb", "Pb", "Pb", "Pb", "Pb", "Ru", "Ru", "Ru", "Ru", "Ru", "Ru", "Ru", "Ru", "Ru", "Ru", "Ru", "Ru", "Ru", "Ru", "Ru", "Ru", "Ru", "Ru", "Ru", "Ru", "Ru", "Ru", "Ru", "Ru", "Ru", "Ru", "Ru", "Ru", "Ru", "Ru", "Ru", "Ru", "Ru", "Ru", "Ru", "Ru", "Ru", "Ru", "Ru", "Ru", "Ru", "Ru", "Ru", "Ru", "Ru", "Ru", "Ru", "Ru", "Ru", "Ru", "Ru", "Ru", "Ru", "Ru", "Ru", "Ru", "Ru", "Ru", "Ru", "Ru"], "positions_angstrom": [[-7.959, -5.967, 5.5], [-7.959, -1.988, 5.5], [-3.98, -5.967, 5.5], [-3.98, -1.988, 5.5], [-7.959, -9.946, 5.5], [-3.98, -9.946, 5.5], [-7.96, -7.955, 6.695], [-7.96, -3.976, 6.695], [-3.981, -7.955, 6.695], [-3.981, -3.976, 6.695], [-7.96, -11.934, 6.695], [-3.981, -11.934, 6.695], [-5.97, -5.967, 6.697], [-5.97, -1.988, 6.697], [-1.992, -5.967, 6.697], [-1.992, -1.988, 6.697], [-5.97, -9.946, 6.697], [-9.949, -9.946, 6.697], [-5.968, -7.958, 7.889], [-5.968, -3.979, 7.889], [-9.947, -7.958, 7.889], [-1.99, -3.979, 7.889], [-1.99, 0.0, 7.889], [-5.968, 0.0, 7.889], [-7.929, -5.995, 10.931], [-7.929, -1.973, 10.939], [-3.955, -5.999, 10.855], [-3.955, -1.968, 10.862], [-7.933, -9.93, 10.858], [-3.954, -9.962, 10.858], [-7.931, -7.974, 12.14], [-7.929, -3.986, 12.134], [-3.953, -7.978, 12.033], [-3.95, -3.986, 11.982], [-7.932, -11.918, 12.028], [-3.952, -11.923, 12.14], [-5.93, -6.005, 12.096], [-5.93, -1.965, 12.11], [-1.975, -6.008, 12.092], [-1.975, -1.963, 12.104], [-5.943, -9.942, 12.024], [-9.923, -9.947, 12.022], [-5.915, -7.992, 13.281], [-5.903, -3.988, 13.259], [-9.948, -7.993, 13.274], [-2.001, -3.989, 13.249], [-1.989, 0.036, 13.271], [-5.916, 0.038, 13.279], [-14.511, -1.639, 15.875], [-9.177, -1.64, 15.878], [-7.869, -4.011, 15.88], [-11.845, -1.638, 15.886], [-10.516, -4.019, 15.865], [-9.173, -6.397, 15.88], [-13.173, -4.016, 15.863], [-11.847, -6.392, 15.891], [-10.514, -8.787, 15.852], [-14.516, -6.399, 15.876], [-13.175, -8.788, 15.853], [-11.848, -11.176, 15.877], [-15.825, -8.787, 15.876], [-14.503, -11.194, 15.857], [-17.145, -11.191, 15.857], [-7.866, -0.801, 17.927], [-10.523, -0.817, 17.931], [-9.185, -3.186, 17.91], [-13.165, -0.814, 17.931], [-11.846, -3.19, 17.913], [-10.524, -5.597, 17.933], [-14.503, -3.188, 17.907], [-13.165, -5.595, 17.933], [-11.846, -7.965, 17.921], [-15.824, -5.581, 17.928], [-14.501, -7.964, 17.911], [-13.164, -10.358, 17.903], [-9.186, -7.962, 17.914], [-15.825, -10.356, 17.904], [-10.524, -10.359, 17.901], [-14.492, -1.627, 20.038], [-9.187, -1.627, 20.038], [-7.861, -4.014, 20.038], [-11.84, -1.627, 20.038], [-10.513, -4.014, 20.038], [-9.187, -6.401, 20.038], [-13.166, -4.014, 20.038], [-11.84, -6.401, 20.038], [-10.513, -8.789, 20.038], [-14.492, -6.401, 20.038], [-13.166, -8.789, 20.038], [-11.84, -11.176, 20.038], [-15.819, -8.789, 20.038], [-14.492, -11.176, 20.038], [-17.145, -11.176, 20.038], [-7.861, -0.831, 22.166], [-10.513, -0.831, 22.166], [-9.187, -3.218, 22.166], [-13.166, -0.831, 22.166], [-11.84, -3.218, 22.166], [-10.513, -5.606, 22.166], [-14.492, -3.218, 22.166], [-13.166, -5.606, 22.166], [-11.84, -7.993, 22.166], [-15.819, -5.606, 22.166], [-14.492, -7.993, 22.166], [-13.166, -10.38, 22.166], [-9.187, -7.993, 22.166], [-15.819, -10.38, 22.166], [-10.513, -10.38, 22.166]]}, "notes_on_the_results": {"warnings": ["The ceramic's highest atom, from which the height is taken, is one Pb that stands 0.36 Å higher than the top of the bare face. It needn't have risen alone.", "The ceramic itself would cleave for less than the work of adhesion, at 0.38 J/m²."]}, "run_times": ["search of a film's placings with PET-MAD (108 atoms): 63 s on 16 vCPUs (AMD EPYC).", "r²SCAN+rVV10 relaxation of a slab, 5 runs (48 to 108 atoms): 43 to 179 s each on 16 vCPUs (AMD EPYC, Intel Xeon).", "r²SCAN+rVV10 levels of a slab (108 atoms): 175 s on 16 vCPUs (Intel Xeon)."]}